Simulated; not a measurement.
{"formula": "LiGdF4", "space_group": "I4_1/a", "property": "the elastic constants, and the bulk, shear and Young's moduli", "method": {"name": "small strains, starting from the crystal as relaxed in rVV10", "program": "VASP 6.6.1", "run_in": "rVV10", "as_run": ["VASP strained the relaxed crystal, in rVV10."], "in_general": "The cell is strained slightly along each independent direction, its atoms are relaxed, and the elastic constants are read from the stresses, in the ground state's own method and magnetic order. The moduli are Hill's means for a dense polycrystal at 0 K. They say how a perfect crystal gives at first, and nothing of when it yields or breaks. Our DFT code, VASP or ABINIT gives the forces and stresses, and our own scripts fit the constants to them. Outside our DFT code they also relax the atoms, and they correct VASP's stress for its cutoff."}, "notes": ["VASP strained the relaxed crystal, in rVV10."], "values": {"bulk_modulus_in_GPa": 81, "shear_modulus_in_GPa": 30, "Young's_modulus_in_GPa": 80}, "structure": {"origin_choice": 2, "cell": {"a": 5.24, "c": 11.055}, "sites": [["Li", "4a", 0, 0.25, 0.125], ["Gd", "4b", 0, 0.25, 0.625], ["F", "16f", 0.16, 0.0265, 0.7947]], "relaxed_in": "rVV10", "starting_structure": "a calculated one, made by putting other elements into a structure from the Materials Project or the Crystallography Open Database and relaxing it with the learned potential PET-OMat"}, "notes_on_the_results": {"notes": ["Elastic constants in GPa (atoms relaxed under strains of about 1%, x along a and y in the plane of a and b): C₁₁ = 112, C₁₂ = 56.4, C₁₃ = 63.4, C₃₃ = 153, C₄₄ = 35.8, C₆₆ = 24.2, C₁₆ = 11.4.", "A polycrystal, by Hill's mean: bulk modulus 81.4 GPa, shear modulus 29.9 GPa, Young's modulus 80.0 GPa, Poisson's ratio 0.34."]}, "run_times": {"this_calculation": ["The learned potential PET-OMat, finite-difference Hessian to precondition DFT's relaxation, 5 runs (12 atoms): 9 to 10 s each on 4 vCPUs (AMD EPYC), summing to 47 s.", "VASP, rVV10 relaxation in a fixed cell for the elastic constants, 5 runs (12 atoms, 128 k-points, spin-polarised): from 6.0 min (2 steps) to 12 min (3 steps) on 16 vCPUs, summing to 46 min.", "Together these used 12 vCPU-hours."]}}